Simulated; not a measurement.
{"formula": "MgTiNi2Sb2", "space_group": "I-42d", "property": "Seebeck coefficient against doping and temperature", "of": {"carriers": "holes"}, "method": {"name": "Boltzmann equation at a constant relaxation time, on HSE06's bands with spin–orbit coupling, as our own script fitted them to its levels and r²SCAN's", "program": "The DFT code and BoltzTraP2 26.3.1", "known_error": "In our tests on 16 doped crystals with gaps under 1 eV in r²SCAN, it missed 66 measured coefficients by 20 μV/K in the median, and nine in ten by under 70."}, "notes": ["BoltzTraP2 interpolated the bands from 162 k-points that symmetry leaves distinct, and misses further points near the edges by about 3 meV.", "In an intermetallic compound of a transition metal, HSE06 can make the gap far too wide.", "The undoped values hang on the gap, and the coefficient above all on the assumption that electrons and holes have the same relaxation time. At 300 K they hold only for a perfect crystal, since a real one's defects can outnumber so few carriers. At 300 K the coefficient can be tens of μV/K off, since the sums count no state over 18 kT from the Fermi level.", "Each mass is that of one parabolic band with as many holes and the same conductivity or Seebeck coefficient. Those are of the holes alone, and count the undoped crystal's own among them.", "The values without an axis are for grains of all orientations side by side.", "While one sign of carrier conducts, the coefficient depends on how the relaxation time changes with energy, and not on its length. The second set of values has scattering in proportion to the density of states, which in doped crystals missed measurements by more, nearly always falling short, and sometimes had the wrong sign.", "Doping only moves the Fermi level in the static crystal's bands, which is crude at 10²¹ per cm³. Phonon drag and polarons are left out, and whether the crystal can be so doped or so heated isn't calculated."], "caution": "Some of these results are doubtful; see the notes after them.", "structure": {"cell": {"a": 5.952, "c": 11.931}, "sites": [["Mg", "4a", 0, 0, 0], ["Ti", "4b", 0, 0, 0.5], ["Ni", "8d", 0.2689, 0.25, 0.125], ["Sb", "8c", 0, 0, 0.2468]], "relaxed_in": "r²SCAN", "starting_structure": "a calculated one from the Open Quantum Materials Database"}, "values": {"net_doping_per_cm3": [1e+18, 1e+19, 1e+20, 1e+21], "seebeck_coefficient_microvolt_per_K": {"300 K": [439, 251, 117, 55], "600 K": [407, 388, 221, 102], "900 K": [97, 298, 290, 141]}, "seebeck_coefficient_with_scattering_by_density_of_states_microvolt_per_K": {"300 K": [359, 171, 44, 30], "600 K": [414, 276, 113, 50], "900 K": [227, 280, 175, 71]}, "seebeck_coefficient_by_axis_microvolt_per_K": {"a": {"300 K": [440, 251, 113, 56], "600 K": [358, 384, 218, 104], "900 K": [32, 259, 289, 144]}, "c": {"300 K": [438, 251, 125, 53], "600 K": [513, 397, 227, 99], "900 K": [266, 377, 292, 136]}}, "conductivity_over_relaxation_time_1e18_per_ohm_m_s": {"300 K": [0.045, 0.44, 3.9, 37], "600 K": [0.055, 0.4, 3.8, 36], "900 K": [0.42, 0.58, 3.7, 36]}, "conductivity_over_relaxation_time_by_axis_1e18_per_ohm_m_s": {"a": {"300 K": [0.045, 0.44, 3.9, 35], "600 K": [0.056, 0.39, 3.7, 35], "900 K": [0.46, 0.58, 3.6, 34]}, "c": {"300 K": [0.046, 0.44, 4.0, 41], "600 K": [0.053, 0.41, 4.0, 40], "900 K": [0.35, 0.56, 4.0, 38]}}, "undoped_seebeck_coefficient_microvolt_per_K": {"300 K": 92, "600 K": 52, "900 K": 63}, "undoped_seebeck_coefficient_with_scattering_by_density_of_states_microvolt_per_K": {"300 K": 695, "600 K": 328, "900 K": 212}, "undoped_seebeck_coefficient_by_axis_microvolt_per_K": {"a": {"300 K": -101, "600 K": -47, "900 K": -3}, "c": {"300 K": 798, "600 K": 353, "900 K": 241}}, "undoped_conductivity_over_relaxation_time_1e18_per_ohm_m_s": {"300 K": 6.2e-05, "600 K": 0.036, "900 K": 0.42}, "undoped_conductivity_over_relaxation_time_by_axis_1e18_per_ohm_m_s": {"a": {"300 K": 7.3e-05, "600 K": 0.041, "900 K": 0.45}, "c": {"300 K": 4e-05, "600 K": 0.027, "900 K": 0.34}}, "undoped_carriers_of_each_sign_per_cm3": {"300 K": 780000000000000.0, "600 K": 5.1e+17, "900 K": 6.4e+18}, "fermi_level_below_the_valence_band_top_eV": {"300 K": [-0.06, 0.0, 0.1, 0.3], "600 K": [-0.19, -0.08, 0.06, 0.29], "900 K": [-0.22, -0.17, 0.0, 0.27]}, "conductivity_mass_in_electron_masses": {"300 K": [0.62, 0.64, 0.71, 0.76], "600 K": [0.71, 0.71, 0.74, 0.77], "900 K": [0.75, 0.75, 0.76, 0.79]}, "seebeck_mass_in_electron_masses": {"300 K": [0.66, 0.69, 0.94, 1.9], "600 K": [1.0, 1.0, 1.2, 1.8], "900 K": [1.4, 1.4, 1.5, 1.9]}, "highest_power_factor_over_relaxation_time_1e10_W_per_m_K2_s": {"300 K": 11, "600 K": 38, "900 K": 71}, "doping_at_that_power_factor_per_cm3": {"300 K": 8e+20, "600 K": 1e+21, "900 K": 1e+21}, "seebeck_coefficient_at_that_power_factor_microvolt_per_K": {"300 K": 63, "600 K": 102, "900 K": 141}, "with_a_coefficient_of_at_least_100_microvolt_per_K": {"highest_power_factor_over_relaxation_time_1e10_W_per_m_K2_s": {"300 K": 6.3}, "doping_at_that_power_factor_per_cm3": {"300 K": 2e+20}, "seebeck_coefficient_at_that_power_factor_microvolt_per_K": {"300 K": 101}}, "gap_of_these_bands_eV": 0.54}, "ground_state": {"method": "r²SCAN", "program": "dft", "energy_above_hull_meV_per_atom": 0, "magnetic_order": "none"}, "notes_on_the_results": {"notes": ["The bands are r²SCAN's, corrected by a fit to HSE06's own levels at 35 k-points. Near the edges the fit misses a point that is left out of it by about 3 meV, on average.", "The bands have a gap of 0.54 eV, against a gap of 0.44 eV in r²SCAN with spin–orbit coupling. HSE06 was made self-consistent on a thin k-mesh, which can widen a narrow gap by about 0.05 eV.", "Within 0.3 eV of their top, the valence bands have maxima at Γ (one valley), at Γ (one valley, 0.17 eV lower) and at Γ (one valley, 0.21 eV lower).", "The undoped crystal's own electrons and holes change the coefficient by 10 μV/K or more up to 10¹⁸ per cm³ at 600 K and up to 10¹⁹ at 900 K, and the second set's often at heavier doping and lower temperature too. Those values hang on the gap, and on giving electrons and holes the same relaxation time.", "The highest power factor is sought among the dopings of 10¹⁷ to 10²¹ per cm³ that give the coefficient the carriers' own sign, and leave the Fermi level within 0.5 eV of the gap. At 600 and 900 K it is still rising at one of those limits. At 300 K its coefficient is under 100 μV/K in size, so the carriers' own conduction of heat would leave a poor thermoelectric.", "The remaining notes are on the crystal's structure and ground state.", "Without spin–orbit coupling, a narrow gap in r²SCAN of a compound of Sb, Te, Hg or Tl can be too wide as well as too narrow."]}, "run_times": {"this_property": ["r²SCAN+SOC single point with band energies, 6 runs (12 atoms, 5×5×5 k-mesh): from 14 s (bands at 5 k-points) to 53 s (bands at 72 k-points) on 16 vCPUs, summing to 3.5 min.", "Gaussian-process model of a hybrid's correction to the bands, 3 runs: 1 to 2 s each on 4 vCPUs (Intel Xeon), summing to 5 s.", "HSE06+SOC single point with band energies, 3 runs (12 atoms, 16 k-points, light settings): from 2.3 min to 3.5 min (both of those: bands at 9 k-points) on 16 vCPUs, summing to 8.8 min.", "BoltzTraP2, band interpolation and Boltzmann transport (12 atoms, 22 bands, 162 irreducible k-points): 7 s on 4 vCPUs (Intel Xeon).", "BoltzTraP2, band interpolation and search for valleys (12 atoms, 22 bands, 162 irreducible k-points): 3 s on 4 vCPUs (Intel Xeon).", "Together these used 3.3 vCPU-hours."]}}